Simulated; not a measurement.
{"formula": "KRhF5", "space_group": "Imma", "property": "effective masses", "method": {"name": "r²SCAN without spin–orbit coupling or phonons, as the bare bands' conductivity masses, averaged over each edge's carriers at 300 K", "program": "The DFT code and BoltzTraP2 26.3.1"}, "notes": ["A carrier's mass is the harmonic mean over directions.", "The distance to the next band is the least at one k-point, among the states within 0.1 eV of the edge.", "The moments are held in their order, which a real crystal may have lost at 300 K. Another order, even of nearly the same energy, can halve or double a heavy mass.", "Values are capped at 50 mₑ. A heavier mass is only rough, and the interpolation's noise can make it far too light.", "Coordinates of k are in the reciprocal axes of the conventional cell.", "The remaining notes are on the crystal's structure and ground state.", "r²SCAN can choose the wrong magnetic order, or give one to a crystal that really has none."], "caution": "Some of these results are doubtful; see the notes after them.", "values": {"electron_mass_mₑ": "over 50", "electron_masses_by_direction_mₑ": {"along c": "over 50", "along b": "over 50", "along a": "over 50"}, "electron_density_of_states_mass_mₑ": 31, "effective_density_of_conduction_states_at_300_K_per_cm3": 4.4e+21, "conduction_bottom_at": "zone-boundary point k = (0, 0.5, 0.5)", "distance_to_the_next_conduction_band_of_its_spin_eV": 0.59, "hole_mass_mₑ": 7.5, "hole_masses_by_direction_mₑ": {"along a": 2.8, "along b": 24, "along c": "over 50"}, "hole_density_of_states_mass_mₑ": 12, "effective_density_of_valence_states_at_300_K_per_cm3": 1e+21, "valence_top_at": "zone-boundary point k = (0, 1, 0)", "distance_to_the_next_valence_band_of_its_spin_eV": 0.07}, "structure": {"cell": {"a": 7.459, "b": 7.807, "c": 7.681}, "sites": [["K", "4e", 0, 0.25, 0.7186], ["Rh", "4c", 0.25, 0.25, 0.25], ["F", "4e", 0, 0.25, 0.338], ["F", "8g", 0.25, 0.0077, 0.25], ["F", "8i", 0.194, 0.25, 0.0105]], "relaxed_in": "r²SCAN", "starting_structure": "a calculated one from the Alexandria database"}, "ground_state": {"method": "r²SCAN", "program": "dft", "energy_above_hull_meV_per_atom": 15, "magnetic_order": "antiferromagnetic"}, "notes_on_the_results": {"notes": ["Electrons, whose edge lies at the zone-boundary point k = (0, 0.5, 0.5): 68 mₑ along c, 72 along b and 2700 along a, with a harmonic mean of 100. Their density-of-states mass, with all bands and valleys, is 31.1 mₑ. At the edge's own wavevector, the next band of its spin lies 0.67 eV higher. Among the states within 0.1 eV of the edge, that vertical distance falls to about 0.59 eV.", "Holes, whose edge lies at the zone-boundary point k = (0, 1, 0): 2.78 mₑ along a, 24.5 along b and 530 along c, with a harmonic mean of 7.45. Their density-of-states mass, with all bands and valleys, is 12.0 mₑ. At the edge's own wavevector, the next band of its spin lies 0.23 eV lower. Among the states within 0.1 eV of the edge, that vertical distance falls to about 0.07 eV.", "The gap of these bands, 0.90 eV, is well under HSE06's, 2.70, so their edges may be other states than the real ones, or have other shapes.", "The remaining notes are on the crystal's structure and ground state.", "The crystal lies 15 meV per atom above another structure of this formula, one built by analogy in space group P2_12_12_1.", "Without a U, the gap in r²SCAN of a compound with moments on an open d shell can be several times too narrow.", "The ground state leaves out spin–orbit coupling, which is strong on Rh, and can change or remove the moments, and with them the order and any gap."], "on_the_method": {"known_error": "We have no test on magnets or on bands as narrow as its electrons' and holes', whose masses depend strongly on the functional, and whose real carriers often hop as small polarons."}}, "run_times": {"this_property": ["r²SCAN single point with band energies, 5 runs (14 atoms, 192 k-points, spin-polarised): from 14 s (bands at 1 k-point) to 81 s (bands at 320 k-points) on 16 vCPUs (Intel Xeon), summing to 3.6 min.", "BoltzTraP2, band interpolation and Boltzmann transport (14 atoms, 10 bands, 334 irreducible k-points): 5 s on 4 vCPUs (AMD EPYC).", "Together these used 57 vCPU-minutes."]}}